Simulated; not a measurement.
{"formula": "MgAg7Al4", "space_group": "P-3m1", "property": "Bader charges", "method": {"name": "r²SCAN, with Bader's analysis of the density", "program": "our DFT code", "known_error": "In our tests on over 100 crystals, our DFT code's and VASP's mean charges of an element differed by 0.01 e in the median, and by about 0.3 e at most, in perchlorates, where our DFT code's match a calculation with all the electrons."}, "notes": ["Sites are numbered by element in the order of the structure's list, and are given only where an element's atoms differ by 0.05 e or more.", "A Bader charge is not an oxidation state: in a salt it's usually smaller, and in an alloy it also counts how the atoms share the space.", "Our own script averages the atoms' charges, and gives any maximum of the density on a bond between two like atoms of a non-metal or metalloid to those atoms.", "Electrons between the atoms, as in an electride, count as an atom's unless the density has a maximum there."], "values": {"mean_charges_e": {"Mg": 1.6, "Ag": -0.77, "Al": 0.95}, "charges_of_unlike_sites_e": {"Ag1": -0.68, "Ag2": -0.6, "Ag3": -1.07, "Ag4": -0.69, "Al1": 1.04, "Al2": 0.86}, "mean_basin_volumes_Å3": {"Mg": 5.6, "Ag": 20.7, "Al": 12.1}}, "structure": {"cell": {"a": 4.518, "c": 11.249}, "sites": [["Mg", "1a", 0, 0, 0], ["Ag", "1b", 0, 0, 0.5], ["Ag", "2c", 0, 0, 0.2444], ["Ag", "2d", "1/3", "2/3", 0.091], ["Ag", "2d", "1/3", "2/3", 0.3474], ["Al", "2d", "1/3", "2/3", 0.5877], ["Al", "2d", "1/3", "2/3", 0.8388]], "relaxed_in": "r²SCAN", "starting_structure": "a calculated one from the Alexandria database"}, "ground_state": {"method": "r²SCAN", "program": "our DFT code", "energy_above_hull_meV_per_atom": 28, "magnetic_order": "none"}, "run_times": {"this_property": ["Our DFT code, r²SCAN single point with Bader charges (12 atoms, 605 k-points): 37 s on 4 vCPUs (AMD EPYC)."]}}